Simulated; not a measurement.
{"formula": "NiWO4", "space_group": "P2/c", "property": "core-level binding energy in X-ray photoemission", "of": {"line": "O 1s"}, "method": {"name": "HSE06 without the valence electrons' spin–orbit coupling, with a core electron taken out of one atom in a supercell of 96 atoms, and the valence electrons relaxed (ΔSCF)", "program": "dft", "known_error": "In our tests without moments, this calculation in HSE06 missed 25 measured lines of B to Ti by 0.45 eV on average, mostly on the low side."}, "notes": ["The spins were started in the crystal's antiferromagnetic order, but without its U.", "Counted from the valence band's top, an energy tells as much of that top as of the atom's charge, and a spectrum that is counted from the Fermi level would lie higher.", "The sites of O are numbered as the structure lists them, and a value without a site is the mean over its atoms.", "The energies are the calculation's own, with no measured line to set their scale. In the supercell, the DFT code's search for a lower state of the electrons was off. Satellites, vibrations and surfaces are left out.", "The remaining notes are on the crystal's structure and ground state.", "In our tests on oxides of divalent Mn or Ni, the gap in r²SCAN with a U was mostly too narrow, by up to 1.8 eV.", "r²SCAN+U can choose the wrong magnetic order, or give one to a crystal that really has none."], "structure": {"cell": {"a": 4.611, "b": 5.674, "c": 4.918, "beta": 89.97}, "sites": [["Ni", "2e", 0, 0.158, 0.25], ["W", "2f", 0.5, 0.6799, 0.25], ["O", "4g", 0.2421, 0.1227, 0.5967], ["O", "4g", 0.2809, 0.392, 0.068]], "relaxed_in": "r²SCAN+U (U = 2.4 eV on Ni and 3 eV on W)", "starting_structure": "a measured one from the Crystallography Open Database"}, "values": {"binding_energy_from_the_valence_band_top_eV": 527.01, "binding_energy_from_the_valence_band_top_by_site_eV": {"O1": 527.16, "O2": 526.87}, "counted_from": "the valence band's top"}, "ground_state": {"method": "r²SCAN+U", "program": "dft", "energy_above_hull_meV_per_atom": 0, "magnetic_order": "antiferromagnetic"}, "notes_on_the_results": {"notes": ["The same calculation in plain r²SCAN gives a mean of 528.81 eV. Part of that difference is the core's own, and alike in all of the element's crystals.", "The hole leaves the supercell charged. The DFT code adds 0.38 eV for its periodic images, with the electrons' permittivity of 5.2 to 5.8 that it gives in PBEsol+U."]}, "run_times": {"this_property": ["HSE06 single point (24 atoms, 16 k-points, spin-polarised): 31 s on 16 vCPUs (AMD EPYC).", "PBEsol+U DFPT permittivity and Born charges with their ground state (24 atoms, 36 k-points, 144-point k-mesh for the field's response in a reduced basis, spin-polarised): 3.7 min on 16 vCPUs (AMD EPYC).", "pydefect, image-charge correction: 2 s on 4 vCPUs (AMD EPYC).", "HSE06 ΔSCF core-level binding energy from a ground state and a core-hole run, 2 runs (96 atoms, 4 k-points, spin-polarised): 38 to 44 min each on 32 vCPUs (AMD EPYC).", "r²SCAN+U single point (24 atoms, 16 k-points, spin-polarised): 10 s on 4 vCPUs (AMD EPYC).", "r²SCAN single point (24 atoms, 16 k-points, spin-polarised): 9 s on 4 vCPUs (AMD EPYC).", "r²SCAN ΔSCF core-level binding energy from a ground state and a core-hole run, 2 runs (96 atoms, 4 k-points, spin-polarised): 2.6 to 2.9 min each on 16 vCPUs (AMD EPYC).", "Together these used 46 vCPU-hours."]}}